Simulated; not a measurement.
{"formula": "FeF2", "space_group": "P4_2/mnm", "property": "relaxed structure and ground state", "method": {"name": "BLYP", "program": "dft", "in_general": "The crystal is relaxed with density functional theory in a plane-wave PAW code, using BLYP, a GGA functional, with spin. DFT starts from a learned potential's guess (PET-MAD or PET-OMat) where that lies near the starting structure, and from the starting structure too where the guess goes far. A few collinear magnetic orders are tried wherever a moment survives, and the relaxation keeps the starting symmetry unless such an order lowers it. All this is at 0 K, for perfectly ordered crystals, without zero-point energy, spin–orbit coupling, a Hubbard U or long-range dispersion forces."}, "values": {"volume_Å3_per_atom": 12.83, "density_g_per_cm3": 4.05, "formation_energy_eV_per_atom": -2.085, "band_gap_eV": 0.39, "least_direct_gap_eV": 0.39, "magnetic_order": "antiferromagnetic", "net_spin_moment_μB_per_formula_unit": 0.0, "largest_atomic_spin_moment_μB": 3.32}, "structure": {"cell": {"a": 4.774, "c": 3.378}, "sites": [["Fe", "2a", 0, 0, 0], ["F", "4f", 0.2971, 0.2971, 0]], "relaxed_in": "BLYP", "starting_structure": "a measured one from the Crystallography Open Database", "before_relaxation": {"space_group": "P4_2/mnm", "cell": {"a": 4.695, "c": 3.31}, "sites": [["Fe", "2a", 0, 0, 0], ["F", "4f", 0.301, 0.301, 0]]}}, "measured": ["Measured at an unlisted temperature: a = 4.695 Å and c = 3.310 Å (Baur and Khan, Acta Crystallographica B, 1971; COD 9007536). The relaxed volume is 5.5% larger. In the measured cell, the relaxed fractional coordinates put every atom within 0.03 Å of its measured place."], "notes_on_the_results": {"notes": ["Relaxed FeF₂: space group P4_2/mnm, 6 atoms in the primitive cell, 12.83 Å³ per atom, 4.05 g/cm³", "Neighbours: Fe has 6 F (2 at 2.01 and 4 at 2.17 Å) [FeF₆ octahedron, angles 78 to 102°]. F has 3 Fe (1 at 2.01 and 2 at 2.17 Å). The shortest Fe–Fe distance is 3.38 Å.", "Formation energy: −2.085 eV per atom, from ferromagnetic bcc Fe (space group Im-3m) and F₂ molecules.", "Magnetism: antiferromagnetic, with no net moment. Spins are parallel out to 3.38 Å, and opposed in all of the Fe–Fe pairs at 3.77 Å and in none at 4.77 Å. The spins form alternating (100) layers, 2.4 Å apart. The moments within atomic spheres, whose radii are about 0.4 of each atom's shortest bond and so grow with it, are Fe ±3.32 μB.", "This is the lowest state found from nine collinear starts. On the structure relaxed from parallel spins, rougher runs with fewer k-points give the states these energies in meV per Fe, by the share of Fe–Fe pairs that are opposed: this order (none at 3.40 Å, all at 3.78 Å and none at 4.78 Å), −51; none at 3.40 Å, half at 3.78 Å and half at 4.78 Å, −26; none at 3.40 Å, half at 3.78 Å and all at 4.78 Å, −26; half at 3.40 Å, half at 3.78 Å and half at 4.78 Å, −25; all at 3.40 Å, half at 3.78 Å and none at 4.78 Å, −25; parallel, 0. With each relaxed and with the full k-points, this state lies 52 meV per Fe below parallel spins. The list leaves out further states, from −24 up.", "Band gap (BLYP): 0.39 eV, direct, at A."]}, "run_times": {"this_calculation": ["BLYP single point, 16 runs: from 1 s (6 atoms, 144 k-points, light settings) to 88 s (24 atoms, 54 k-points, spin-polarised, light settings) on 4 vCPUs, summing to 3.3 min.", "BLYP relaxation, 2 runs (6 atoms, 216 k-points, spin-polarised): 19 s (9 steps) and 34 s (7 steps) on 4 vCPUs.", "BLYP single point with band energies, 2 runs (6 atoms, 504 k-points, spin-polarised): 10 s (bands at 18 k-points) and 29 s (bands at 264 k-points) on 4 vCPUs.", "Together these used 19 vCPU-minutes."]}}